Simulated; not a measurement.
{"formula": "SrMnO(BO3)", "space_group": "Pnma", "property": "surface energy and band edges", "of": {"face": "(1 0 0)", "termination": "O, with B at 0.24 Å beneath it as cut"}, "method": {"name": "r²SCAN+U (U = 1.7 eV on Mn) on a slab, with HSE06 for the band edges that are marked so", "program": "dft", "known_error": "Magnets with a gap are untested, and on ten faces of other crystals ionisation energies were on average 0.8 eV too low in r²SCAN and 0.4 eV off in HSE06, and up to 1.7 and 1.1 too low. No slab in those tests had a U."}, "notes": ["The slab was started in the crystal's magnetic order, and no other was tried at the face.", "The moments are sizes, for each element's outermost atoms, however deep those lie. Each is within a sphere whose radius is about 0.4 of its atom's shortest bond, so a change in that bond at the face changes the value by that alone.", "The cut breaks 11.2 Sr–O (2.45 to 2.64 Å) and 7.4 Mn–O (2.37 Å) bonds per nm², for the two new faces together.", "In the slab's middle, the orbitals that have a U started from the crystal's own filling. Near its faces they went on from a thinner slab's, which had started from that too. The free atoms were slightly shaken. The outer ions' other fillings weren't searched, and one may lie lower.", "The slab is bare and stoichiometric. A learned potential (PET-OMat) chose its cut and starting positions, from which r²SCAN+U relaxed it, with its middle held. A reconstruction may have been missed.", "The remaining notes are on the crystal's structure and ground state.", "In our tests on oxides, the gap in r²SCAN with a U missed measured ones by 0.5 eV on average, and was about as often too wide as too narrow.", "r²SCAN+U can choose the wrong magnetic order, or give one to a crystal that really has none."], "caution": "Some of these results are doubtful; see the notes after them.", "structure": {"cell": {"a": 6.152, "b": 5.986, "c": 8.987}, "sites": [["Sr", "4c", 0.0143, 0.25, 0.3521], ["Mn", "4a", 0, 0, 0], ["B", "4c", 0.1936, 0.25, 0.7427], ["O", "4c", 0.1259, 0.25, 0.0889], ["O", "4c", 0.2323, 0.25, 0.5915], ["O", "8d", 0.1725, 0.0478, 0.8168]], "relaxed_in": "r²SCAN+U (U = 1.7 eV on Mn)", "starting_structure": "a calculated one from the Open Quantum Materials Database", "slab": {"atoms": 84, "thickness_A": 18.5, "surface_cell": {"a": 5.99, "b": 8.99, "gamma": 90.0}}}, "values": {"surface_energy_J_per_m2": 0.68, "ionisation_energy_eV": 5.67, "electron_affinity_eV": 3.62, "ionisation_energy_hse06_eV": 6.53, "electron_affinity_hse06_eV": 2.97, "gap_at_face_eV": 2.06, "tensile_surface_stress_averaged_over_directions_N_per_m": -0.1, "outer_atoms_move_out_from_slab_middle_A": {"O": -0.41}, "moment_within_spheres_of_topmost_atoms_μB": {"Mn": 3.23}, "their_moment_within_spheres_in_the_crystal_μB": {"Mn": 3.29}}, "ground_state": {"method": "r²SCAN+U", "program": "dft", "energy_above_hull_meV_per_atom": 0, "magnetic_order": "ferromagnetic", "kind_of_order_is_decided_in_this_method": false}, "notes_on_the_results": {"notes": ["In HSE06 the crystal and the slab may have their open shells in different states, so its band edges are less sure.", "The remaining notes are on the crystal's structure and ground state.", "The magnetic order is undecided, since the lowest states are too close to rank with confidence.", "The gap depends on the order: in r²SCAN+U and on the same k-points, another state, with opposed spins and no net moment, has a gap that is 0.18 eV wider."]}, "run_times": {"this_property": ["The learned potential PET-OMat, first guess at the structure, which DFT may not use (28 atoms): 12 s on 4 vCPUs (Intel Xeon).", "The learned potential PET-OMat, screening and relaxations of candidate slabs, 4 runs: from 1.8 min (at most 96 atoms, 1 face) to 11 min (at most 96 atoms, 9 faces) on 16 vCPUs (AMD EPYC), summing to 25 min.", "r²SCAN+U relaxation in a fixed cell, 9 runs (spin-polarised): from 38 s (28 atoms, 40 k-points, 6 steps) to 3.2 min (112 atoms, 6 k-points, cell with vacuum, 6 steps) on 16 vCPUs, summing to 14 min.", "r²SCAN+U single point, 13 runs (spin-polarised): from 13 s (28 atoms, 48 k-points) to 3.0 min (112 atoms, 8 k-points, cell with vacuum) on 16 vCPUs, summing to 17 min.", "r²SCAN+U single point (28 atoms, 40 k-points, spin-polarised): 30 s on 4 vCPUs (AMD EPYC).", "r²SCAN+U single point (112 atoms, 50 k-points, spin-polarised, cell with vacuum): 13 min on 32 vCPUs (Intel Xeon).", "r²SCAN+U single point with band energies, 3 runs (spin-polarised, cell with vacuum): from 5.5 min (84 atoms, 16 k-points, bands at 29 k-points) to 7.5 min (112 atoms, 8 k-points, bands at 22 k-points) on 16 vCPUs (AMD EPYC), summing to 19 min.", "r²SCAN+U single point with band energies (28 atoms, 24 k-points, bands at 1 k-point, spin-polarised): 20 s on 4 vCPUs (AMD EPYC).", "HSE06 single point with band energies (28 atoms, 24 k-points, bands at 1 k-point, spin-polarised): 40 s on 16 vCPUs (AMD EPYC).", "HSE06 single point, 2 runs (56 atoms, 6 k-points, spin-polarised, cell with vacuum): 27 min to 1.8 h each on 16 vCPUs.", "HSE06 single point (84 atoms, 6 k-points, spin-polarised, cell with vacuum): 84 min on 32 vCPUs (AMD EPYC).", "Together these used 108 vCPU-hours.", "These runs were for 4 cuts of its faces together."]}}